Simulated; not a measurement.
{"formula": "Mg4RhPt3", "space_group": "P4/mmm", "property": "optical response and colour of a metal", "method": {"name": "r²SCAN", "program": "dft", "known_error": "In our tests on 21 metals, its reflectance near 633 nm missed the measured one by 4 percentage points in the median, but by 19 to 28 in copper, TiN and AuAl₂, and in an earlier test by 38 in VN."}, "notes": ["The spectrum is that of independent particles, without local fields or spin–orbit coupling. The free electrons' damping isn't calculated, but taken as 0.1 eV. The transitions between bands are smeared by 0.1 eV, and their lifetimes, which would smooth peaks and dips, are left out.", "A reflectance is a flat surface's at normal incidence, and the colour is that of its mirror reflection in daylight. They and ε are means over polarisations. The film is free-standing and has that mean ε, and the sunlight is AM1.5G. The sphere is far smaller than the wavelength, and a value for a range is a mean over photon energy.", "The lowest plasmon is taken as the first energy at which ε₁ rises through zero with an ε₂ under 2, or under 5 if that zero is sharp. The strongest peak of energy loss can lie far higher. Over 8 eV ε₁ often grazes zero, so the plasmon can be many eV wide, and another zero could have counted. Its energy hasn't been tested against measurement."], "caution": "The crystal's structure or ground state is in some doubt; see the notes after the results.", "structure": {"cell": {"a": 3.142, "c": 12.316}, "sites": [["Mg", "2g", 0, 0, 0.12], ["Mg", "2g", 0, 0, 0.3733], ["Rh", "1c", 0.5, 0.5, 0], ["Pt", "1d", 0.5, 0.5, 0.5], ["Pt", "2h", 0.5, 0.5, 0.2479]], "relaxed_in": "r²SCAN", "starting_structure": "a calculated one from the Alexandria database"}, "values": {"unscreened_plasma_energy_of_free_electrons_eV": 5.14, "least_unscreened_plasma_energy_over_polarisations_eV": 4.82, "polarisation_of_plasmon_and_onset": "none, as they are those of the mean ε", "lowest_plasmon_eV": 15.64, "interband_onset_eV": null, "reflectance_percent": {"450 nm": 60, "550 nm": 65, "633 nm": 72, "650 nm": 71}, "permittivity_at_633_nm": {"ε1": -15, "ε2": 16}, "interband_ε2": {"0.5 eV": 88, "0.75 eV": 69, "1 eV": 44, "1.25 eV": 33, "1.5 eV": 23, "2 eV": 14, "3 eV": 8.0, "5 eV": 5.0}, "plasmonic_quality_−ε1/ε2_at_633_nm": 0.93, "colour_CIELAB": {"L*": 85, "a*": 3, "b*": 5, "C*": 6}, "sunlight_absorbed_by_an_opaque_piece_percent": 28, "daylight_through_a_10_nm_film_percent": 30, "width_of_hyperbolic_range_eV": 0.0, "absorption_of_a_small_sphere_in_water_um2_per_um3": {"400 to 700 nm": 22, "700 to 1350 nm": 3.5}, "mean_interband_ε2_from_800_to_2500_nm": 49}, "ground_state": {"method": "r²SCAN", "program": "dft", "energy_above_hull_meV_per_atom": 24, "magnetic_order": "none"}, "notes_on_the_results": {"notes": ["The free electrons' plasma energy is 5.14 eV (5.3 across c and 4.8 along c). The mean ε₁ first rises through zero at 6.90 eV, but with an ε₂ of 2.5 that is too damped to count as a plasmon. With such a loss a zero counts only if its width is under a fifth of its energy, and this one's width is 4.22 eV. The lowest zero that is sharp, or has little loss, is the plasmon at 15.64 eV.", "The mean ε₂ of the transitions between bands is already over 1 at 0.3 eV, the lowest energy that is looked at, so no onset is given. A clear window, in which it stays under 1 just above the plasmon, is looked for only where the plasmon lies under 5 eV.", "The absorption of a small sphere of it in water has no strong, clear peak between 0.5 and 5 eV, but rises to 88 μm² per μm³ by 5 eV. The sphere's plasmon needs ε₁ near −3.5 and a small ε₂.", "The remaining notes are on the crystal's structure and ground state.", "Another structure of this formula, one built by analogy with a form of Mg₄Pt₃Cu, in space group I4/mmm, lies 20 meV per atom below the crystal."]}, "run_times": {"this_property": ["r²SCAN single point with independent-particle optics (8 atoms, 484 k-points, 242-point k-mesh for the optics, 116 bands, k·p interpolation between the k-points): 54 s on 4 vCPUs (Intel Xeon)."]}}